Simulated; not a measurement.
{"series": "Permittivity and gap: perovskite GdScO₃, as a (110) film under biaxial strain", "what_changes": "the strain", "about": "These values are gathered from the members' own records, and the series may have further members that aren't given here. A pair of members is compared in the methods that have both. The methods disagree on it if two put it in opposite orders, each by more than any stated margin, and it's otherwise too close to tell if one is within that margin. Signs are counted likewise. A percentage is null where the mean size is within the margin. Agreement between methods doesn't show that they're right.", "quantities": [{"quantity": "1000 over the static permittivity normal to the film", "methods_and_checks": ["DFT in VASP at 0 K, in small ordered cells, from structures that the learned potential PET-MAD proposed. Each functional has its own relaxations. A ferroelectric cell's permittivity is that of one frozen domain. So a dopant or strain that makes it more polar can lower it here, and yet raise it at room temperature, by bringing the Curie point nearer. No such permittivity has a check against measurements. Of the checks against measurements that bear on such cells, r²SCAN+rVV10 passed 2 and missed 1, as the members' records say."], "members": [{"member": "−2%", "r²SCAN+rVV10": 45.8, "PBEsol": 43.4, "LDA": 46.2}, {"member": "0%", "r²SCAN+rVV10": 37.1, "PBEsol": 35.4, "LDA": 38.6}, {"member": "+2%", "r²SCAN+rVV10": 41.9, "PBEsol": 40.5, "LDA": 42.7}], "agreement": {"margin": 0.5, "all methods": {"on_each_member's_sign": {"agree": 3, "disagree": 0}, "on_each_pair's_order": {"agree": 3, "disagree": 0}}, "PBEsol against r²SCAN+rVV10": {"on_each_member's_sign": {"agree": 3, "disagree": 0}, "on_each_pair's_order": {"agree": 3, "disagree": 0}, "mean_difference": -1.83, "mean_absolute_difference_as_percent_of_the_mean_size": 4.4, "mean_absolute_difference_in_changes_between_members_as_percent_of_their_mean_size": 11.5}, "LDA against r²SCAN+rVV10": {"on_each_member's_sign": {"agree": 3, "disagree": 0}, "on_each_pair's_order": {"agree": 3, "disagree": 0}, "mean_difference": 0.9, "mean_absolute_difference_as_percent_of_the_mean_size": 2.2, "mean_absolute_difference_in_changes_between_members_as_percent_of_their_mean_size": 12.6}}}, {"quantity": "1000 over the mean static permittivity", "methods_and_checks": ["DFT in VASP at 0 K, in small ordered cells, from structures that the learned potential PET-MAD proposed. Each functional has its own relaxations. A ferroelectric cell's permittivity is that of one frozen domain. So a dopant or strain that makes it more polar can lower it here, and yet raise it at room temperature, by bringing the Curie point nearer. No such permittivity has a check against measurements. Of the checks against measurements that bear on such cells, r²SCAN+rVV10 passed 2 and missed 1, as the members' records say."], "members": [{"member": "−2%", "r²SCAN+rVV10": 41.0, "PBEsol": 38.4, "LDA": 41.5}, {"member": "0%", "r²SCAN+rVV10": 39.5, "PBEsol": 37.9, "LDA": 40.8}, {"member": "+2%", "r²SCAN+rVV10": 40.8, "PBEsol": 39.4, "LDA": 42.0}], "agreement": {"margin": 0.5, "all methods": {"on_each_member's_sign": {"agree": 3, "disagree": 0}, "on_each_pair's_order": {"agree": 1, "disagree": 0, "too_close_to_tell": 2}}, "PBEsol against r²SCAN+rVV10": {"on_each_member's_sign": {"agree": 3, "disagree": 0}, "on_each_pair's_order": {"agree": 1, "disagree": 0, "too_close_to_tell": 2}, "mean_difference": -1.87, "mean_absolute_difference_as_percent_of_the_mean_size": 4.6, "mean_absolute_difference_in_changes_between_members_as_percent_of_their_mean_size": 80.0}, "LDA against r²SCAN+rVV10": {"on_each_member's_sign": {"agree": 3, "disagree": 0}, "on_each_pair's_order": {"agree": 2, "disagree": 0, "too_close_to_tell": 1}, "mean_difference": 1.0, "mean_absolute_difference_as_percent_of_the_mean_size": 2.5, "mean_absolute_difference_in_changes_between_members_as_percent_of_their_mean_size": 53.3}}}, {"quantity": "the permittivity between fields of ±1 MV/cm normal to the film", "methods_and_checks": ["DFT in VASP at 0 K, in small ordered cells, from structures that the learned potential PET-MAD proposed. Each functional has its own relaxations. For such cells it has no check against measurements."], "members": [{"member": "−2%", "r²SCAN+rVV10": 21.8, "PBEsol": 22.9, "LDA": 21.6}, {"member": "0%", "r²SCAN+rVV10": 26.9, "PBEsol": 28.2, "LDA": 25.9}, {"member": "+2%", "r²SCAN+rVV10": 24.0, "PBEsol": 24.6, "LDA": 23.4}], "agreement": {"margin": 0.8, "all methods": {"on_each_member's_sign": {"agree": 3, "disagree": 0}, "on_each_pair's_order": {"agree": 3, "disagree": 0}}, "PBEsol against r²SCAN+rVV10": {"on_each_member's_sign": {"agree": 3, "disagree": 0}, "on_each_pair's_order": {"agree": 3, "disagree": 0}, "mean_difference": 1.0, "mean_absolute_difference_as_percent_of_the_mean_size": 4.1, "mean_absolute_difference_in_changes_between_members_as_percent_of_their_mean_size": 13.7}, "LDA against r²SCAN+rVV10": {"on_each_member's_sign": {"agree": 3, "disagree": 0}, "on_each_pair's_order": {"agree": 3, "disagree": 0}, "mean_difference": -0.6, "mean_absolute_difference_as_percent_of_the_mean_size": 2.5, "mean_absolute_difference_in_changes_between_members_as_percent_of_their_mean_size": 15.7}}}, {"quantity": "the gap, in eV", "methods_and_checks": ["DFT in VASP at 0 K, in small ordered cells, from structures that the learned potential PET-MAD proposed. Each functional has its own relaxations, but for the hybrids and any G₀W₀, which are on the r²SCAN+rVV10 structures. Of the checks against measurements that bear on such cells, HSE06 passed 1 and missed none, as the members' records say."], "members": [{"member": "−2%", "r²SCAN+rVV10": 4.93, "PBEsol": 4.36, "LDA": 4.34, "HSE06": 6.21, "dielectric-dependent hybrid": 6.51}, {"member": "0%", "r²SCAN+rVV10": 4.98, "PBEsol": 4.42, "LDA": 4.4, "HSE06": 6.25, "dielectric-dependent hybrid": 6.55}, {"member": "+2%", "r²SCAN+rVV10": 5.15, "PBEsol": 4.58, "LDA": 4.57, "HSE06": 6.42, "dielectric-dependent hybrid": 6.73}], "agreement": {"margin": 0.02, "all methods": {"on_each_member's_sign": {"agree": 3, "disagree": 0}, "on_each_pair's_order": {"agree": 3, "disagree": 0}}, "PBEsol against r²SCAN+rVV10": {"on_each_member's_sign": {"agree": 3, "disagree": 0}, "on_each_pair's_order": {"agree": 3, "disagree": 0}, "mean_difference": -0.567, "mean_absolute_difference_as_percent_of_the_mean_size": 11.3, "mean_absolute_difference_in_changes_between_members_as_percent_of_their_mean_size": 4.5}, "LDA against r²SCAN+rVV10": {"on_each_member's_sign": {"agree": 3, "disagree": 0}, "on_each_pair's_order": {"agree": 3, "disagree": 0}, "mean_difference": -0.583, "mean_absolute_difference_as_percent_of_the_mean_size": 11.6, "mean_absolute_difference_in_changes_between_members_as_percent_of_their_mean_size": 4.5}, "HSE06 against r²SCAN+rVV10": {"on_each_member's_sign": {"agree": 3, "disagree": 0}, "on_each_pair's_order": {"agree": 3, "disagree": 0}, "mean_difference": 1.27, "mean_absolute_difference_as_percent_of_the_mean_size": 25.4, "mean_absolute_difference_in_changes_between_members_as_percent_of_their_mean_size": 4.5}, "dielectric-dependent hybrid against r²SCAN+rVV10": {"on_each_member's_sign": {"agree": 3, "disagree": 0}, "on_each_pair's_order": {"agree": 3, "disagree": 0}, "mean_difference": 1.58, "mean_absolute_difference_as_percent_of_the_mean_size": 31.4, "mean_absolute_difference_in_changes_between_members_as_percent_of_their_mean_size": 4.5}}}]}